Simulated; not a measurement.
{"formula": "SrCaMgBi2", "space_group": "Cmc2_1", "property": "dielectric response", "method": {"name": "r²SCAN perturbation theory for the field, and r²SCAN+rVV10 finite displacements for the vibrations, at 0 K", "program": "dft", "known_error": "In our tests against measurements, in r²SCAN, electronic permittivities of main-group and closed-shell compounds were typically 4% too high (65 crystals), and static ones under 20 were 4% off (85, mostly measured at room temperature)."}, "notes": ["In our tests on crystals that have gaps under 1.5 eV and no Pb or Bi, the electronic permittivity was up to 40% off.", "The indices and the reflectance, at normal incidence, hold well below the gap and above the vibrations, and the polarisability is by Clausius and Mossotti's relation. A single permittivity is a mean over directions, and the single index and the reflectance follow from the mean electronic permittivity. The principal indices are listed lowest first, and the birefringence is their spread.", "Tensors have x along a and y in the plane of a and b, and a Born tensor is that of the atom at its site's listed position, with a row for each direction of the field. An element's sites are numbered in the structure's order.", "The listed frequencies are harmonic, at Γ and transverse, with each degenerate set given once. Stability away from Γ wasn't calculated.", "The static permittivity is for a cell that keeps its shape, so it leaves out any part from a piezoelectric strain.", "The remaining notes are on the crystal's structure and ground state.", "The ground state's two gaps alone don't show whether spin–orbit coupling has inverted the bands.", "Without spin–orbit coupling, the gap in r²SCAN+rVV10 of a compound of Pb, Bi or Po can be far wider than the real one, as it is in PbTe and Bi₂Te₃.", "With spin–orbit coupling a gap in r²SCAN+rVV10 is usually too narrow, unless the bands are inverted, so it needn't be nearer the real one than the gap without."], "caution": "Some of these results are doubtful; see the notes after them.", "values": {"static_permittivity": 18.2, "electronic_permittivity": 10.7, "ionic_permittivity": 7.54, "refractive_index": 3.27, "principal_refractive_indices": [3.251, 3.269, 3.281], "birefringence": 0.03, "reflectance_below_the_gap": 0.282, "electronic_polarisability_Å3_per_formula_unit": 29.7, "static_permittivity_tensor": [[16.3, 0, 0], [0, 17.3, 0], [0, 0, 21.1]], "electronic_permittivity_tensor": [[10.7, 0, 0], [0, 10.6, 0], [0, 0, 10.8]], "born_charges_e": [{"site": "Sr", "mean": 2.54, "tensor": [[2.35, 0, 0], [0, 3.14, 0.07], [0, 0.29, 2.14]]}, {"site": "Ca", "mean": 2.02, "tensor": [[2.46, 0, 0], [0, 1.61, 0.29], [0, 0.12, 1.98]]}, {"site": "Mg", "mean": 1.59, "tensor": [[1.8, 0, 0], [0, 1.37, 0.21], [0, -0.06, 1.59]]}, {"site": "Bi1", "mean": -3.07, "tensor": [[-3.1, 0, 0], [0, -3.33, 0.13], [0, -0.04, -2.79]]}, {"site": "Bi2", "mean": -3.07, "tensor": [[-3.5, 0, 0], [0, -2.79, -0.29], [0, -0.13, -2.92]]}], "infrared_active_frequencies_cm-1": [48, 50, 56, 60, 71, 72, 79, 82, 88, 96, 113, 114, 135, 154, 163, 163, 166, 170, 229, 240, 242, 249], "permittivity_that_each_adds": [0.06, 0.23, 0.82, 1.16, 0.04, 0.01, 0.01, 0.02, 0.0, 0.5, 0.16, 1.92, 0.58, 0.15, 1.17, 0.0, 0.12, 0.28, 0.03, 0.09, 0.03, 0.15], "other_optical_frequencies_cm-1": [57, 73, 101, 153, 248], "highest_polar_longitudinal_frequency_cm-1": 256}, "structure": {"cell": {"a": 4.798, "b": 18.331, "c": 7.412}, "sites": [["Sr", "4a", 0, 0.1978, 0], ["Ca", "4a", 0, 0.02, 0.2968], ["Mg", "4a", 0, 0.4035, 0.1245], ["Bi", "4a", 0, 0.1715, 0.5179], ["Bi", "4a", 0, 0.4371, 0.517]], "relaxed_in": "r²SCAN+rVV10", "starting_structure": "a guess, made by putting other elements into another crystal's structure, and relaxing or resizing it with learned potentials"}, "ground_state": {"method": "r²SCAN+rVV10", "program": "dft", "energy_above_hull_meV_per_atom": 0, "magnetic_order": "none"}, "notes_on_the_results": {"notes": ["The least direct gap is only 0.86 eV in r²SCAN+rVV10, whose gaps are usually too narrow, and spin–orbit coupling is left out, so the electronic permittivity and the figures that follow from it may be far off.", "Of the 7.54 that the ions add to the mean permittivity, 1.92 comes from the vibration at 114 cm⁻¹ (kinetic energy 70% Sr and 23% Bi), 1.17 from that at 163 cm⁻¹ (81% Ca and 15% Bi) and 1.16 from that at 60 cm⁻¹ (73% Bi and 22% Sr). The lowest vibration that adds 0.1 or more is at 50 cm⁻¹ (84% Bi and 10% Sr), and adds 0.23. The polar vibrations' mean frequency, weighted by what each adds and taken over inverse squares, is 86 cm⁻¹.", "The lowest optical vibration's kinetic energy is 91% Bi, and the highest one's 89% Mg.", "Spin–orbit coupling more than halves the gap in r²SCAN+rVV10, so these values, which leave it out, may be far off."]}, "run_times": {"this_property": ["r²SCAN+rVV10 finite-difference Γ-point phonons with their ground state (10 atoms, 80 k-points): 98 s on 16 vCPUs (AMD EPYC).", "r²SCAN DFPT permittivity and Born charges with their ground state (10 atoms, 80 k-points, 630-point k-mesh for the density and further k-points of its own for the field's response): 2.7 min on 16 vCPUs (AMD EPYC).", "Together these used 69 vCPU-minutes."]}}